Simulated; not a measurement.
{"formula": "CaY3Mg2", "space_group": "P4/mmm", "property": "orbital make-up of the electronic states", "method": {"name": "r²SCAN, with Löwdin's projections of the states", "program": "our DFT code", "known_error": "In our tests on 61 crystals, our DFT code and VASP agreed within 0.05 eV on a centre and 1 point on a share nine times in ten, but another choice of orbitals often changes a share by 10 to 60% of itself, and typically moves a centre by 0.1 eV, or by 0.3 for an early metal's d and 0.7 for a metal's p."}, "notes": ["Our DFT code projects the states on free atoms' orbitals, made orthogonal by Löwdin's method, and our own script averages over energy, so counts and shares are approximate.", "A shell's centre is the mean energy of the middle 80% of its filled states, over all its element's atoms, and its marks are the means around their 10% and 90% points. Its count includes its share of the bonds, so a formally empty shell has one too.", "Energies are from the Fermi level, and states are counted down to −17 eV. A shell may have gaps between its marks, so its centre is a mean and needn't be a level. Weight in a distant band can pull a mark far out, and the centre too.", "Densities of states are of both spins, and are converged to about 5%, except beside narrow peaks and in dips. Those at the Fermi level are averaged over about 0.1 eV, so beside a steep edge they take in its tail.", "The rest of the states lies in shells that aren't named, such as most elements' outer s, or in no orbital, as between the atoms. Most metals' empty p shells aren't projected on, so their neighbours' counts and shares take in part of that weight.", "The empty d shell of Ca is projected on for the shares, and not for the counts.", "The d shells of Ca and Y are wide enough to take in part of the neighbours' states, so their weight in the filled states and at the Fermi level can be too high."], "caution": "The crystal's structure or ground state is in some doubt; see the notes after the results.", "structure": {"cell": {"a": 3.81, "c": 12.831}, "sites": [["Ca", "1a", 0, 0, 0], ["Y", "1d", 0.5, 0.5, 0.5], ["Y", "2h", 0.5, 0.5, 0.2091], ["Mg", "2g", 0, 0, 0.3542]], "relaxed_in": "r²SCAN", "starting_structure": "a calculated one from the Alexandria database"}, "values": {"filled_shells": {"Y 4d": {"electrons_per_atom": 2.4, "centre_eV": -0.9, "lower_mark_eV": -2.5, "upper_mark_eV": -0.1}}, "states_at_the_fermi_level_per_eV_per_atom": 1.08, "mean_states_per_eV_per_atom_in_ranges_from_the_fermi_level": {"−1.5 to 0 eV": 0.92, "−0.3 to 0 eV": 1.34, "0 to 0.3 eV": 0.84, "0 to 1.5 eV": 0.99}, "shares_at_the_fermi_level_percent": {"Y 4d": 70, "Ca 3d": 10, "the rest": 19}, "states_at_the_fermi_level_per_eV_per_atom_of_its_element": {"Ca 3d": 0.66, "Y 4d": 1.52}}, "ground_state": {"method": "r²SCAN", "program": "our DFT code", "energy_above_hull_meV_per_atom": 52, "magnetic_order": "antiferromagnetic", "kind_of_order_is_decided_in_this_method": false}, "notes_on_the_results": {"notes": ["Within 1.5 eV of the Fermi level the density of states, per eV and atom and averaged over about 0.1 eV, is highest (1.41) at −0.20 eV. Within 1.5 eV of the Fermi level it is lowest (0.53) at the lower end of that range.", "The remaining notes are on the crystal's structure and ground state.", "The magnetic order is undecided, since the lowest states are too close to rank with confidence. DFT often gives a metal weak moments that the real one lacks, so this one's may not be real.", "In its magnetic order, a distortion strains the crystal by up to 0.5%, which is averaged out in the structure that is given."]}, "run_times": {"this_property": ["Our DFT code, r²SCAN single point with density of states, 4 runs (12 atoms, 765-point k-mesh for the density of states, spin-polarised): from 2.4 min (135 k-points) to 3.6 min (490 k-points) on 16 vCPUs (AMD EPYC), summing to 12 min.", "Of these, the runs added for the analysis of the shells (methods run: r²SCAN) used 97 vCPU-minutes.", "Of these, the runs added for the analysis of the Fermi level (methods run: r²SCAN) used 94 vCPU-minutes.", "A calculation may also rest on runs that weren't added for it."]}}